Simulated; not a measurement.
{"property": "core-level binding energies and their shifts (XPS)", "surface": "α-cristobalite SiO₂(101) with 4.9 single silanols per nm²", "species": "What this step leaves on the surface.", "step": "Co-reactant's ligand exchange, on α-cristobalite SiO₂(101) with 4.9 single silanols per nm²: first WF₆ binds at O–H and loses F as HF; and in this step H₂O replaces the grafted group's F with OH, releasing HF", "equation": "O–WF₅* + H₂O → O–WF₄(OH)* + HF", "notation": "A star marks what is bound to the surface. The atoms before a grafted atom count the surface's hydrogens that its ligands have taken, and it may be bonded to more.", "molecules": ["WF₆, tungsten hexafluoride", "H₂O, water", "HF, hydrogen fluoride"], "structure_from": "r²SCAN+rVV10 in our DFT code relaxed it, after a search with a learned potential. In that functional the step's energy is -0.03 eV, where a negative one is downhill. That doesn't show that the step occurs, and the product may have lower forms.", "series": ["Core levels after a step on several surfaces: first WF₆ binds at X–H and loses F as HF; and in this step H₂O replaces the grafted group's F with OH, releasing HF, changing the surface", "Core levels after a step on α-cristobalite SiO₂(101) with 4.9 single silanols per nm²: first MF₆ binds at O–H and loses F as HF; and in this step H₂O replaces the grafted group's F with OH, releasing HF, changing the central atom M", "Core levels after a step on α-cristobalite SiO₂(101) with 4.9 single silanols per nm²: first WL₆ binds at O–H and loses L as HL; and in this step H₂O replaces the grafted group's L with OH, releasing HL, changing the ligand L", "Core levels after a step on α-cristobalite SiO₂(101) with 4.9 single silanols per nm²: first WF₆ binds at O–H and loses F as HF; and in this step HY replaces the grafted group's F with Y, releasing HF, changing the molecule HY", "Core levels after a step on α-cristobalite SiO₂(101) with 4.9 single silanols per nm²: H₂O replaces one F of grafted WF₆ after another, changing the number of ligands already replaced"], "slab": "The slab was cut from the bulk crystal, with two sheets of tetrahedra. Its lowest layers are held at the bulk's places, and their cut bonds are capped with H. Its top was annealed with the learned potential PET-MAD-S 1.6, and r²SCAN+rVV10 then chose among several forms. Here its cell has 65 O, 32 Si, 16 H, W and 4 F in all, on 1.63 nm², which makes 0.61 of the added species per nm².", "definition": "A binding energy is the energy that takes one electron out of that atom's core shell, with the other electrons relaxed and the nuclei held, as in the main line of an X-ray photoelectron spectrum (XPS). It counts from the clean face's vacuum level, with the substrate's own lines held where they are on the clean face, as spectra are aligned in practice. A measured spectrum counts from the sample's Fermi level, and so lies several eV lower, so it's the distances between the lines here, the substrate's included, that compare with one. A shift is this line less the other, so that a positive one is a higher binding energy. Its initial-state part is the change in the depth of the shell's Kohn–Sham level without a hole, and its final-state part is the rest, which is negative where the hole is better screened. Satellites, multiplets and vibrations are left out.", "method": "Plane-wave PAW DFT in VASP 6.6.1, in r²SCAN, HSE06 and PBEsol, all on that one structure, with a cutoff of 450 eV, real-space projectors, Gaussian smearing of 0.05 eV, the Γ point, and the Coulomb kernel cut off across the vacuum. The PAW files are O, Si_GW, H, W_sv_GW and F. Each energy is the difference of two self-consistent total energies, with and without the hole (ΔSCF). The hole is spherical and has no spin, and the rest of the core is frozen. The runs have no spin. The electron leaves the slab. Our own classical correction turns the thin slab, with a hole in every cell, into a thick solid with one hole. It treats the hole as a charge in a layered dielectric (after Komsa and Pasquarello, Phys. Rev. Lett. 110, 095505, 2013), whose permittivity is the slab's own answer to a field in r²SCAN. With a hole the bands' fillings are held, with few or no empty bands, so VASP's warnings of too few bands and of their order are expected. The energy is minimised until a step gains under 3 meV, or for at most 16 steps (twice, if those still gain over 30), in PBEsol from the ground state's orbitals, and then in each other functional from the last one's. That aims at the state which grows out of the ground state, though where the hole pulls an empty level down, electrons can drift into it. Charges are Bader's, from critic2, and count the hole's own. They're only a rough guide to a shift, since a hole makes its atom's basin swell, and the border between two atoms of one element moves easily. So a species' gain of Bader electrons overstates what the hole draws from the slab, most of all where its atom is bonded to the surface. A bond here is a distance within about 0.4 Å of the sum of two covalent radii.", "scale": "The calculation gives only differences, so each functional is made to match one measured line of each element, which no shift depends on: W 4f7/2 at 31.4 eV from the Fermi level in tungsten (as given by the X-Ray Data Booklet), with HSE06 made to match r²SCAN on a smaller cell of it; F 1s at 694.31 eV in HF gas (as given by Beach, 1985); O 1s at 539.9 eV in H2O gas (as given by Ozaki et al., 2016); Si 2p3/2 at 107.1 eV in SiH4 gas (our estimate from the 107.3 eV that Ozaki et al., 2016 give for Si 2p, which we take for the doublet's centre).", "known_errors": "Our lab check was on OH, water and small molecules on oxides, half of them on TiO₂. r²SCAN missed 14 measured shifts between two lines of one element in one sample by 0.30 eV on average, or 11% of their mean size (HSE06 by 0.31 eV and PBEsol by 0.29 eV), and by 1.1 at most, and had the right sign in 14 of the 14 of 0.2 eV or more. It missed 4 distances between lines of unlike elements by 0.34 eV on average, or 0.16% (HSE06 by 0.26 eV and PBEsol by 0.53 eV), and by 0.5 at most. That met our own marks. It had no case like this one, with such a species on this sort of substrate, so these values' errors may be larger. A transition metal's own line in a compound is less sure: r²SCAN missed 6 measured shifts of Ti, Cr, Fe and Co between gases by 0.45 eV on average, or 18% (HSE06 by 0.30 eV). The scale of W is set in a metallic crystal, and carries over to other materials less well. On such scales r²SCAN's binding energies of gases were off from measurements by -0.1 to +0.1 eV for Sn, -1.2 to -0.3 eV for Ti, -1.1 to -0.3 eV for Cr, +0.3 to +0.4 eV for Fe and +0.2 to +0.9 eV for Co (at most 0.3%), and no other element was tested. A distance between such a line and another element's has that error too, and shifts between like compounds should be surer. On the molecules by which we chose the PAW files, r²SCAN's shifts differed on average from those of all-electron PySCF, whose whole core relaxes, by 0.07 eV for W (1%; 4 molecules; 0.03 eV in the final-state part alone), 0.03 eV for F (3%; 8 molecules; 0.01 eV in the final-state part alone), 0.03 eV for O (2%; 8 molecules; 0.05 eV in the final-state part alone) and 0.18 eV for Si (7%; 6 molecules; 0.11 eV in the final-state part alone). In tests on a few insulators and semiconductors, a line moved by 0.03 eV on average and 0.16 at most with the holes twice as far apart, at the same coverage (21 holes, in PBEsol); by 0.03 eV on average and 0.10 at most with a thicker slab (9 holes, in PBEsol); by 0.01 eV on average and 0.08 at most with a finer k-mesh (15 holes, in PBEsol); by 0.03 eV on average and 0.13 at most with a cutoff of 600 eV and exact projectors (9 holes, in r²SCAN). Between our thin slabs of one compound, the distance of the substrate's own lines from each other varies by up to about 0.4 eV (0.7 in SrTiO₃). No shift of a surface species from a free molecule was checked against measurements, and such a one also has the error of the face's vacuum level. The lines are for this coverage, and include the field of the species in the other cells. In three PBEsol tests outside metals, a quarter of the coverage moved a line by 0.14 to 0.37 eV, or 14 to 27% of the species' change to the vacuum level. A line also depends on its structure: bonds 0.02 Å shorter moved one molecule's Hf 4f by 0.22 eV.", "substrate": {"about": "Its own lines are of a hole on one atom near the clean slab's middle, which is only 4 Å under its outermost atoms, moved by their initial-state shifts to the mean of that element's atoms there.", "binding_energy_eV": {"Si 2p3/2": {"r²SCAN": 108.64, "HSE06": 108.69, "PBEsol": 108.4}, "O 1s": {"r²SCAN": 537.97, "HSE06": 537.95, "PBEsol": 537.94}}, "electronic_permittivity_in_the_slab's_middle_in_r²SCAN": 2.2, "change_of_the_vacuum_level_from_the_clean_face's_in_r²SCAN_eV": 0.39}, "lines": [{"line": "W 4f7/2", "atom": "W1", "which_is": "W in F4HOW, bonded to O and 4 F, and to O of the surface", "atoms_like_it_with_itself": 1, "bond_lengths_ang": {"O": [1.81], "F": [1.84, 1.85, 1.88, 1.92], "surface O": [1.85]}, "height_over_the_clean_face's_outermost_heavy_atom_ang": 1.8, "doubt": "Its energy was slow to settle, probably as electrons drifted into a level that the hole pulls down. So every functional's value may include some or all of that transfer, and a measured line may be split, or lie higher. The functionals differ by over 1 eV, which is far more than usual.", "binding_energy_eV": {"r²SCAN": 43.27, "HSE06": 43.83, "PBEsol": 42.65}, "shifts": [{"from": "free WF6's W bonded to 6 F", "eV": {"r²SCAN": -2.6, "HSE06": -2.62, "PBEsol": -2.53}, "initial-state_part_in_r²SCAN_eV": -1.3, "final-state_part_in_r²SCAN_eV": -1.3}], "in_r²SCAN": {"bader_charge_without_and_with_the_hole_e": [3.34, 3.19], "species'_gain_of_bader_electrons_with_the_hole": 0.4, "correction_for_the_hole's_images_already_included_eV": 2.18}}, {"line": "F 1s", "atom": "F2", "which_is": "F in F4HOW, bonded to W", "atoms_like_it_with_itself": 4, "bond_lengths_ang": {"W": [1.85]}, "height_over_the_clean_face's_outermost_heavy_atom_ang": 3.5, "doubt": "Its energy was slow to settle, probably as electrons drifted into a level that the hole pulls down. So every functional's value may include some or all of that transfer, and a measured line may be split, or lie higher. ", "binding_energy_eV": {"r²SCAN": 691.31, "HSE06": 691.37, "PBEsol": 691.26}, "shifts": [{"from": "free WF6's F bonded to W", "eV": {"r²SCAN": -2.08, "HSE06": -2.09, "PBEsol": -2.08}, "initial-state_part_in_r²SCAN_eV": -1.27, "final-state_part_in_r²SCAN_eV": -0.81}], "in_r²SCAN": {"bader_charge_without_and_with_the_hole_e": [-0.6, 0.06], "species'_gain_of_bader_electrons_with_the_hole": 0.25, "range_of_the_like_atoms'_initial-state_shifts_from_this_one_eV": [-0.29, 0.38], "correction_for_the_hole's_images_already_included_eV": 2.32}}, {"line": "O 1s", "atom": "O3", "which_is": "O in F4HOW, bonded to H and W", "atoms_like_it_with_itself": 1, "bond_lengths_ang": {"H": [0.99], "W": [1.81]}, "hydrogen_bonds": ["donated to O, 1.74 Å from the H"], "height_over_the_clean_face's_outermost_heavy_atom_ang": 1.4, "binding_energy_eV": {"r²SCAN": 538.36, "HSE06": 538.43, "PBEsol": 538.3}, "shifts": [{"from": "the substrate's own line", "eV": {"r²SCAN": 0.39, "HSE06": 0.48, "PBEsol": 0.35}, "initial-state_part_in_r²SCAN_eV": 1.09, "final-state_part_in_r²SCAN_eV": -0.7}, {"from": "free H2O's O bonded to 2 H", "eV": {"r²SCAN": -1.54, "HSE06": -1.47, "PBEsol": -1.6}, "initial-state_part_in_r²SCAN_eV": 1.68, "final-state_part_in_r²SCAN_eV": -3.22}], "in_r²SCAN": {"bader_charge_without_and_with_the_hole_e": [-1.12, -0.72], "species'_gain_of_bader_electrons_with_the_hole": 0.21, "correction_for_the_hole's_images_already_included_eV": 2.2}}, {"line": "O 1s", "atom": "O4", "which_is": "surface O bonded to Si, and to W of the species", "atoms_like_it_with_itself": 1, "bond_lengths_ang": {"Si": [1.63], "species W": [1.85]}, "height_over_the_clean_face's_outermost_heavy_atom_ang": 0.1, "binding_energy_eV": {"r²SCAN": 537.91, "HSE06": 537.96, "PBEsol": 537.9}, "shifts": [{"from": "the substrate's own line", "eV": {"r²SCAN": -0.06, "HSE06": 0.01, "PBEsol": -0.04}, "initial-state_part_in_r²SCAN_eV": 0.6, "final-state_part_in_r²SCAN_eV": -0.66}], "in_r²SCAN": {"bader_charge_without_and_with_the_hole_e": [-1.32, -0.8], "correction_for_the_hole's_images_already_included_eV": 2.13}}], "agreement_of_the_functionals": {"shifts_whose_sign_they_agree_on": 4, "shifts_whose_sign_they_disagree_on": 0, "other_shifts_within_0.1_eV_of_zero_in_one_or_more": 1, "their_mean_span": "0.09 eV, or 6% of the shifts' mean size"}, "clean_face's_top_atoms'_binding_energies_in_r²SCAN_eV": ["O bonded to H and Si, 0.3 Å deep: 538.52", "O bonded to 2 Si, 1.3 Å deep: 538.13", "O bonded to 2 Si, 1.9 Å deep: 538.04", "O bonded to 2 Si, 2.9 Å deep: 537.98"], "structure": {"about": "In Å, with z along the outward normal. The atoms with lines are numbered, and the rest of the species and the slab's nearest atoms follow.", "cell_ang": [[12.857, 0.0, 0.0], [-2.052, 12.692, 0.0], [0.0, 0.0, 22.0]], "atoms": ["W1 0.00 0.00 0.00", "F2 -0.23 -0.73 1.69", "O3 1.38 -1.10 -0.39", "O4 0.00 0.77 -1.69", "F 1.04 1.34 0.72", "F -1.52 1.04 0.36", "F -1.29 -1.28 -0.61", "H 2.05 -1.66 -0.85", "Si 0.10 1.43 -3.17", "O 3.41 -2.40 -1.66", "H -0.55 -2.56 -1.56", "H -3.17 -0.20 -1.35", "H 3.48 -3.35 -1.53", "O 1.36 2.43 -3.10", "O 0.27 0.24 -4.26", "O -1.26 2.21 -3.50", "O 0.09 -3.13 -2.00", "O 2.49 -0.91 -3.55", "Si 3.77 -1.80 -3.15", "O -3.60 0.30 -2.05", "H -3.52 3.12 -1.38", "O -2.92 -1.75 -3.61"]}, "run_times": ["the ground state of a slab in VASP, in PBEsol and then r²SCAN and then HSE06, with its answer to a field (118 atoms): 2,215 s on 16 vCPUs (AMD EPYC).", "a core hole of a slab in VASP, in PBEsol and then r²SCAN and then HSE06, 4 runs (118 atoms): 1,021 to 1,423 s each on 16 vCPUs (AMD EPYC, Intel Xeon)."]}